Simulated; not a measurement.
{"formula": "Cs2CaEuBi2", "space_group": "P-4m2", "property": "phonon spectrum", "method": {"name": "harmonic phonons by finite displacements in r²SCAN+rVV10", "program": "The DFT code for the forces and phonopy 4.13 for the interpolation, with our own scripts for the force constants and sums", "known_error": "In our tests of r²SCAN on magnetic insulators, mostly with a U, the highest optical frequency at Γ, without any longitudinal shift, was typically 1% from the measured one and at worst 35% (17 crystals), and the entropy, which lacks the spins' part, up to 22% too low (4)."}, "notes": ["The force constants are from frozen waves at 6 distinct wavevectors, on a superlattice that is at least 11 Å across.", "The LO–TO splitting is from Born charges and ε∞ found by perturbation theory with PBEsol+U, on the crystal as relaxed in PBEsol+U, with a U of 8.8 eV on Eu, so the longitudinal modes and the highest frequency are less sure than the rest.", "The optical frequencies at Γ are without the shift of the longitudinal modes.", "The sums over the modes are given whether or not the crystal survives to each temperature, and leave out anharmonicity, thermal expansion and the spins' part.", "An instability between the calculated wavevectors could be missed, as could a weak one to a uniform strain.", "The Debye temperature is that of a Debye spectrum with the same mean frequency, and can lie far from the usual one, which rests on the sound waves.", "The dispersion's lines are in the reciprocal axes of the conventional cell, and run from Γ up to the wave that doubles the primitive cell. A point with * is interpolated, which is least sure for the lowest branches, and can make a real mode imaginary. At ζ = 0 the longitudinal modes have their shift for that direction.", "The vibrations are calculated without spin–orbit coupling, which can shift them with such heavy atoms.", "The remaining notes are on the crystal's structure and ground state.", "r²SCAN can make the volume of a compound of divalent Eu 5% too small.", "r²SCAN puts europium's filled 4f states too high, so the real gap may be much wider than r²SCAN's.", "The ground state's two gaps alone don't show whether spin–orbit coupling has inverted the bands.", "With spin–orbit coupling a gap in r²SCAN+rVV10 is usually too narrow, unless the bands are inverted, so it needn't be nearer the real one than the gap without.", "r²SCAN+rVV10 can choose the wrong magnetic order, or give one to a crystal that really has none."], "values": {"has_imaginary_modes": false, "highest_frequency_cm-1": 174, "optical_frequencies_at_gamma_cm-1": [39, 39, 41, 41, 56, 56, 58, 62, 70, 81, 106, 106, 143, 160, 160], "highest_longitudinal_frequency_at_gamma_cm-1": 168, "frequencies_at_zone_boundary_cm-1": {"Z": [11, 11, 32, 32, 37, 46, 46, 47, 56, 56, 58, 81, 83, 106, 106, 146, 160, 160], "M": [30, 31, 43, 48, 48, 50, 50, 50, 57, 57, 72, 80, 86, 86, 98, 135, 174, 174], "R": [32, 34, 36, 37, 39, 40, 44, 48, 57, 61, 72, 76, 95, 98, 107, 141, 159, 168], "A": [35, 36, 37, 39, 39, 45, 51, 52, 65, 65, 72, 80, 86, 86, 98, 135, 171, 171], "X": [36, 36, 37, 39, 42, 43, 44, 48, 57, 58, 68, 71, 95, 99, 107, 141, 159, 169]}, "dispersion_cm-1": {"(ζ, 0, 0)": {"ζ = 0": [0, 0, 0, 39, 41, 41, 45, 56, 56, 58, 62, 70, 81, 106, 113, 143, 160, 168], "ζ = 1/8*": [10, 12, 18, 40, 41, 42, 44, 55, 57, 59, 62, 70, 82, 106, 112, 142, 160, 168], "ζ = 1/4*": [20, 23, 33, 40, 41, 42, 43, 53, 56, 62, 63, 71, 85, 106, 109, 142, 160, 168], "ζ = 3/8*": [30, 31, 39, 40, 42, 42, 43, 50, 55, 61, 66, 71, 90, 104, 107, 141, 159, 169], "ζ = 1/2": [36, 36, 37, 39, 42, 43, 44, 48, 57, 58, 68, 71, 95, 99, 107, 141, 159, 169]}, "(ζ, ζ, 0)": {"ζ = 0": [0, 0, 0, 39, 41, 41, 45, 56, 56, 58, 62, 70, 81, 106, 113, 143, 160, 168], "ζ = 1/8*": [13, 16, 26, 38, 40, 43, 45, 56, 57, 59, 62, 71, 82, 105, 112, 142, 161, 167], "ζ = 1/4*": [25, 29, 36, 38, 42, 46, 49, 55, 57, 61, 63, 73, 84, 102, 105, 139, 166, 168], "ζ = 3/8*": [30, 32, 39, 43, 47, 49, 50, 54, 56, 58, 69, 76, 85, 94, 99, 136, 171, 172], "ζ = 1/2": [30, 31, 43, 48, 48, 50, 50, 50, 57, 57, 72, 80, 86, 86, 98, 135, 174, 174]}, "(0, 0, ζ)": {"ζ = 0": [0, 0, 0, 39, 39, 41, 41, 56, 56, 58, 70, 71, 84, 106, 106, 145, 160, 160], "ζ = 1/8*": [4, 4, 11, 37, 37, 43, 43, 56, 56, 58, 66, 75, 84, 106, 106, 145, 160, 160], "ζ = 1/4*": [8, 8, 21, 35, 35, 45, 45, 56, 56, 57, 59, 78, 84, 106, 106, 146, 160, 160], "ζ = 3/8*": [10, 10, 31, 33, 33, 46, 46, 52, 56, 56, 58, 80, 83, 106, 106, 146, 160, 160], "ζ = 1/2": [11, 11, 32, 32, 37, 46, 46, 47, 56, 56, 58, 81, 83, 106, 106, 146, 160, 160]}}, "density_of_states": {"bin_width_cm-1": 10, "percent_of_modes": [0, 1, 4, 17, 17, 12, 9, 6, 5, 4, 8, 0, 0, 3, 3, 1, 8, 2]}, "mean_frequency_cm-1": 74, "mean_frequency_by_element_cm-1": {"Cs": 45, "Ca": 148, "Eu": 82, "Bi": 62}, "debye_temperature_of_the_mean_frequency_K": 142, "widest_gap_cm-1": 22, "branch_groups": [{"branches": 15, "range_cm-1": [0, 113], "kinetic_energy_percent": {"Cs": 40, "Bi": 39, "Eu": 19}}, {"branches": 1, "range_cm-1": [135, 146], "kinetic_energy_percent": {"Ca": 87}}, {"branches": 2, "range_cm-1": [159, 174], "kinetic_energy_percent": {"Ca": 91}}], "zero_point_energy_meV_per_atom": 13.8, "vibrational_free_energy_meV_per_atom": {"50 K": 11, "100 K": -1, "200 K": -40, "298 K": -91, "600 K": -293, "1000 K": -620}, "vibrational_entropy_J_per_K_mol_atoms": {"50 K": 14.9, "100 K": 28.8, "200 K": 45.1, "298 K": 54.8, "600 K": 72.1, "1000 K": 84.8}, "isochoric_heat_capacity_J_per_K_mol_atoms": {"50 K": 17.3, "100 K": 22.2, "200 K": 24.2, "298 K": 24.6, "600 K": 24.9, "1000 K": 24.9}, "isochoric_specific_heat_at_298_K_J_per_g_K": 0.168, "mean_on_site_force_constant_N_per_m": {"Cs": 17, "Ca": 54, "Eu": 69, "Bi": 57}, "rms_displacement_along_one_axis_at_298_K_Å": {"Cs": 0.19, "Ca": 0.137, "Eu": 0.135, "Bi": 0.137}, "rms_displacement_along_one_axis_at_0_K_Å": {"Cs": 0.056, "Ca": 0.057, "Eu": 0.042, "Bi": 0.04}, "rms_displacement_by_axis_at_298_K_Å": {"Cs": {"c": 0.164, "perpendicular to c": 0.201}, "Ca": {"c": 0.152, "perpendicular to c": 0.128}, "Eu": {"c": 0.153, "perpendicular to c": 0.126}, "Bi": {"c": 0.142, "perpendicular to c": 0.135}}}, "structure": {"cell": {"a": 5.557, "c": 8.91}, "sites": [["Cs", "2g", 0, 0.5, 0.3657], ["Ca", "1a", 0, 0, 0], ["Eu", "1b", 0.5, 0.5, 0], ["Bi", "2g", 0, 0.5, 0.8055]], "relaxed_in": "r²SCAN+rVV10", "starting_structure": "a calculated one from the Open Quantum Materials Database"}, "ground_state": {"method": "r²SCAN+rVV10", "program": "dft", "energy_above_hull_meV_per_atom": 1, "magnetic_order": "antiferromagnetic"}, "notes_on_the_results": {"notes": ["The zone's boundary is listed only where a wave doubles the cell. The softest mode there has 57% of its kinetic energy on Bi, 21% on Eu and 17% on Cs, and moves the atoms mostly perpendicular to c.", "The forces are those of its calculated antiferromagnetic order at 0 K."]}, "run_times": {"this_property": ["r²SCAN+rVV10 single point, 31 runs (spin-polarised): from 29 s (12 atoms, 128 k-points) to 4.2 min (24 atoms, 64 k-points) on 16 vCPUs, summing to 54 min.", "PBEsol+U single point, 2 runs (12 atoms, spin-polarised): 32 s (3×3×3 k-mesh) and 79 s (128 k-points) on 4 vCPUs (Intel Xeon).", "PBEsol+U relaxation (12 atoms, 36 k-points, spin-polarised, 6 steps): 69 s on 4 vCPUs (Intel Xeon).", "PBEsol+U relaxation (12 atoms, 5×5×5 k-mesh, spin-polarised, 2 steps): 19 s on 16 vCPUs (Intel Xeon).", "PBEsol+U single point with band energies (12 atoms, 5×5×5 k-mesh, bands at 46 k-points, spin-polarised): 27 s on 16 vCPUs (Intel Xeon).", "PBEsol+U single point with band energies (12 atoms, 5×5×5 k-mesh, bands at 3 k-points, spin-polarised): 55 s on 4 vCPUs (Intel Xeon).", "PBEsol+U DFPT permittivity and Born charges with their ground state (12 atoms, 54 k-points, further k-points of its own for the field's response, spin-polarised): 75 s on 16 vCPUs (AMD EPYC).", "phonopy, phonon spectrum and thermal properties from given force constants (6 atoms): 2 s on 4 vCPUs (AMD EPYC).", "phonopy, phonon density of states from given force constants (6 atoms): 2 s on 4 vCPUs (AMD EPYC).", "phonopy, phonon dispersion from given force constants (6 atoms): 2 s on 4 vCPUs (AMD EPYC).", "Together these used 15 vCPU-hours."]}}